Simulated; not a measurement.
{"formula": "Sc4Co2RhGa", "space_group": "R-3m", "property": "plasma frequency and Fermi velocity", "method": {"name": "r²SCAN", "program": "The DFT code and BoltzTraP2 26.3.1", "known_error": "In our tests on 28 metals, its plasma frequencies missed the measured ones by 13% in the median and were mostly too high, most of all in the magnets Fe and FeSn, at 1.7 and 2.6 times the measured."}, "notes": ["The sums over the Fermi surface are at 300 K, without spin–orbit coupling. The plasma frequency is Drude's, unscreened. All electrons are taken to have one mean free path λ, which isn't calculated. Correlations that make electrons heavier are left out.", "These are the figures of the magnetic order that is given, and can change much with that order.", "The remaining notes are on the crystal's structure and ground state.", "r²SCAN puts the magnetic metals Cr, Fe and Co too low in energy beside many of their compounds, so one that has been made can seem unstable, most of all where that element is among its competing phases.", "r²SCAN can give a metal moments that are too large, or that the real one lacks, and can choose the wrong order."], "caution": "Some of these results are doubtful; see the notes after them.", "values": {"plasma_frequency_eV": 1.3, "rms_fermi_velocity_1e5_m_per_s": 2.12, "resistivity_times_mean_free_path_1e-16_ohm_m2": 66.1, "lowest_plasma_frequency_eV": 0.44, "highest_plasma_frequency_eV": 1.57, "resistivity_times_mean_free_path_along_best_axis_1e-16_ohm_m2": 46.0, "resistivity_times_mean_free_path_along_worst_axis_1e-16_ohm_m2": 532}, "structure": {"cell": {"a": 4.562, "c": 22.425}, "sites": [["Sc", "6c", 0, 0, 0.1215], ["Sc", "6c", 0, 0, 0.3725], ["Co", "6c", 0, 0, 0.2481], ["Rh", "3a", 0, 0, 0], ["Ga", "3b", 0, 0, 0.5]], "relaxed_in": "r²SCAN", "starting_structure": "a calculated one from the Alexandria database"}, "ground_state": {"method": "r²SCAN", "program": "dft", "energy_above_hull_meV_per_atom": 17, "magnetic_order": "antiferromagnetic"}, "notes_on_the_results": {"notes": ["The plasma frequency is 1.57 eV in the ab plane and 0.44 along c, with a root mean square of 1.30. On their own k-mesh, these sums have 0.24 states per eV and atom at the Fermi level.", "The resistivity times λ is 46.0 × 10⁻¹⁶ Ω m² in the ab plane and 532 along c, with a harmonic mean of 66.1.", "A check of the slopes at some points suggests that the interpolation makes the plasma frequency about 4% too low.", "In this method it has few carriers, whose number rests on a slight overlap of the bands, so these figures are only rough."]}, "run_times": {"this_property": ["r²SCAN single point with band energies, 56 runs (16 atoms, 432 k-points, spin-polarised): from 33 s (bands at 42 k-points) to 93 s (bands at 320 k-points) on 16 vCPUs (AMD EPYC), summing to 69 min.", "BoltzTraP2, band interpolation and Boltzmann transport, 5 runs (16 atoms, 12 bands): from 3 s (42 irreducible k-points) to 15 s (1,456 irreducible k-points) on 4 vCPUs (AMD EPYC), summing to 32 s.", "BoltzTraP2, band interpolation and Boltzmann transport, 2 runs (16 atoms, 12 bands): 2.4 min (4,743 irreducible k-points) and 18 min (14,730 irreducible k-points) on 32 vCPUs.", "Together these used 29 vCPU-hours."]}}